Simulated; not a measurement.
{"formula": "Ba2NdCu2NbO8", "space_group": "P4/mmm", "property": "lattice thermal conductivity", "of": {"temperature_K": 300}, "method": {"name": "harmonic phonons by finite displacements in r²SCAN", "program": "Our DFT code for the forces and phonopy 4.13 for the interpolation, with our own scripts for the force constants and sums", "known_error": "In our tests of r²SCAN, 11 of 136 crystals with a measured structure had an imaginary mode, and in 7 crystals whose lowest mode was at 20i to 73i cm⁻¹, VASP's lay within 9 cm⁻¹ of it."}, "notes": ["Our tests of these vibrations against measurement had no crystal with a partly filled 4f shell in the core.", "The remaining notes are on the crystal's structure and ground state.", "Nd is calculated as trivalent, with its 4f electrons held in the core, so their moment and levels are left out. Its PAW file is pslibrary's, regenerated with an added f projector that was set by agreement with VASP.", "r²SCAN can choose the wrong magnetic order, or give one to a crystal that really has none."], "caution": "Some of these results are doubtful; see the notes after them.", "structure": {"cell": {"a": 3.962, "c": 11.982}, "sites": [["Ba", "2g", 0, 0, 0.3049], ["Nd", "1a", 0, 0, 0], ["Cu", "2h", 0.5, 0.5, 0.1406], ["Nb", "1d", 0.5, 0.5, 0.5], ["O", "2e", 0, 0.5, 0.5], ["O", "2h", 0.5, 0.5, 0.3363], ["O", "4i", 0, 0.5, 0.1268]], "relaxed_in": "r²SCAN", "starting_structure": "a calculated one from the Materials Project"}, "values": {"conductivity_W_per_m_K": null}, "ground_state": {"method": "r²SCAN", "program": "our DFT code", "energy_above_hull_meV_per_atom": 0, "magnetic_order_without_4f_moments": "antiferromagnetic"}, "notes_on_the_results": {"notes": ["No conductivity was calculated, since the Boltzmann equation needs every phonon to be real.", "There are imaginary modes at 4 of the 6 wavevectors that were calculated. The lowest calculated mode is 116i cm⁻¹ at A. It has 100% of its kinetic energy on O, and moves the atoms mostly perpendicular to c. O moves furthest. So the crystal would distort at 0 K, unless zero-point motion prevents it. Heat can make such a structure stable, which harmonic phonons can't show.", "The remaining notes are on the crystal's structure and ground state.", "Without a U, the gap in r²SCAN of a compound with moments on an open d shell can be several times too narrow."]}, "run_times": {"this_property": ["Our DFT code, r²SCAN single point, 44 runs (spin-polarised): from 24 s (28 atoms, 144 k-points) to 4.6 min (56 atoms, 72 k-points) on 16 vCPUs (AMD EPYC), summing to 1.8 h.", "Our DFT code, PBEsol+U single point, 3 runs (28 atoms, spin-polarised): from 30 s (32 k-points) to 63 s (100 k-points) on 4 vCPUs (AMD EPYC), summing to 2.1 min.", "Our DFT code, PBEsol+U single point (28 atoms, 128 k-points, spin-polarised): 24 s on 16 vCPUs (AMD EPYC).", "Our DFT code, PBEsol+U search for the lowest filling of the orbitals (28 atoms, 8 k-points, spin-polarised, light settings): 36 s on 4 vCPUs (AMD EPYC).", "Our DFT code, PBEsol+U relaxation (28 atoms, 75 k-points, spin-polarised, 8 steps): 79 s on 16 vCPUs (AMD EPYC).", "Our DFT code, PBEsol+U single point with band energies, 3 runs (28 atoms, 100 k-points, spin-polarised): from 17 s (bands at 10 k-points) to 29 s (bands at 60 k-points) on 16 vCPUs (AMD EPYC), summing to 68 s.", "Our DFT code, PBEsol+U DFPT permittivity and Born charges with their ground state (28 atoms, 64 k-points, 240-point k-mesh for the field's response in a reduced basis, spin-polarised): 12 min on 32 vCPUs (AMD EPYC).", "phonopy, phonon spectrum and thermal properties from given force constants (14 atoms): 2 s on 4 vCPUs (AMD EPYC).", "phonopy, phonon density of states from given force constants (14 atoms): 2 s on 4 vCPUs (AMD EPYC).", "Together these used 35 vCPU-hours."]}}